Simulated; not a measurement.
{"material": "amorphous Hf₀.₇Ge₀.₃O₂ on 4H-SiC", "family": "amorphous insulators on GaN and silicon carbide", "design": {"channel": "4H-SiC", "host": "Hf", "guest": "Ge", "share": 0.3, "nitrogen": 0}, "what": "one periodic stack of amorphous Hf₀.₇Ge₀.₃O₂ and 4H-SiC(0001), with two interfaces", "formula": "Hf23C120Ge10H24O78Si120", "method": "Quenched from the melt with the learned potential PET-MAD, and partly relaxed in r²SCAN with the channel's inner planes held. The barriers use this stack's line-up, HSE06 edges for the channel, and dielectric-dependent PBE0 edges for the vibrating glass. The channel is two mirrored halves, whose backs are capped with hydrogen and face each other across a gap.", "check_against_measurements": {"summary": "Barriers for holes were compared with 18 photoemission values from three groups, mostly of simple oxides on GaN. A change of insulator within one group's values was 0.63 eV off, against 1.03 eV for predicting no change, but among the metal oxides alone it was hardly better than predicting no change. Barriers for electrons failed the same check (1.6 eV off, no better than no change), and oxynitrides, the interface's own dipole and the other properties are unchecked.", "properties": {"barrier for holes": {"bar": "missed, with an error in a change of 0.63 eV, where 0.5 was allowed and predicting no change gives 1.03", "least_change_taken_as_resolved": "0.65 eV"}}, "failed": {"barrier for electrons": "an error in a change of 1.63 eV, against a bar of 0.50 and 1.60 for predicting no change"}}, "known_limit": "Against 12 measured cases on GaN and SiC, ten of this method's conduction edges were within about 0.8 eV, as often high as low. MgO's was about 3 eV too low, and that of an oxide of Al and Ti 1.5 eV too high. So a change in the barrier for electrons between insulators was no better than predicting none.", "caveats": ["By our own rule, a cell is partly crystallised if its cations' strongest Bragg peak is over half a perfect crystal's. Glassy ones have 0.15 to 0.4 of it, and some lie between.", "The hybrid's gaps of these glasses can miss those of real films by about 2 eV either way. Silica's is 9.9 eV against a measured 8.9 (Afanas'ev and Stesmans, 2000), and MgO's barriers on GaN are 2.3 eV for holes and 0.1 for electrons, against a measured 1.2 and 2.8 (Supardan and colleagues, 2019)."], "against_photoemission": "This very pair wasn't compared. In the check's HfO₂ on 4H-SiC, the insulator's conduction edge over the channel's valence edge is 0.23 eV above one group's measured value, and the barrier for holes is 0.57 eV above one group's measured value. This design may miss by another amount.", "quench_ps": 13.8, "partly_crystallised": false, "strongest_bragg_peak_of_the_cations": 0.218, "barriers_ev": {"electrons": 0.935, "holes": 1.984}, "r2scan_gap_at_one_k_point_ev": 2.39, "largest_force_left_ev_angstrom": 0.09, "structure_from_learned_potential": {"lattice_angstrom": [[9.228, 5.328, 0.0], [-9.228, 5.328, 0.0], [0.0, 0.0, 45.714]], "sites_fractional": [["Si", 0.9989, 0.5059, 0.5988], ["Si", 0.1669, 0.8385, 0.6006], ["Si", 0.9962, 0.9995, 0.5985], ["Si", 0.1624, 0.3318, 0.6], ["Si", 0.3278, 0.6661, 0.599], ["Si", 0.3299, 0.1677, 0.5983], ["Si", 0.4987, 0.5028, 0.601], ["Si", 0.6643, 0.8325, 0.6], ["Si", 0.4968, 0.001, 0.5993], ["Si", 0.6687, 0.3363, 0.5989], ["Si", 0.8298, 0.6662, 0.6], ["Si", 0.8284, 0.1643, 0.5997], ["C", 0.1643, 0.671, 0.5853], ["C", 0.3314, 0.0012, 0.5856], ["C", 0.1632, 0.1672, 0.5851], ["C", 0.33, 0.4986, 0.5867], ["C", 0.4977, 0.8336, 0.5864], ["C", 0.4999, 0.3355, 0.5868], ["C", 0.6654, 0.6673, 0.5858], ["C", 0.8297, 0.0002, 0.5856], ["C", 0.665, 0.1673, 0.5859], ["C", 0.832, 0.5027, 0.5853], ["C", 0.9979, 0.8327, 0.5868], ["C", 0.9961, 0.3344, 0.5869], ["Si", 0.1662, 0.6678, 0.5443], ["Si", 0.3327, 0.9996, 0.5444], ["Si", 0.166, 0.167, 0.5442], ["Si", 0.3328, 0.4995, 0.5449], ["Si", 0.4997, 0.8333, 0.5448], ["Si", 0.5002, 0.3341, 0.5448], ["Si", 0.6665, 0.6667, 0.5446], ["Si", 0.8324, 0.0, 0.5444], ["Si", 0.6665, 0.1667, 0.5444], ["Si", 0.8331, 0.5007, 0.5442], ["Si", 0.9996, 0.8328, 0.5448], ["Si", 0.9993, 0.3334, 0.5448], ["C", 0.1667, 0.5, 0.5307], ["C", 0.3333, 0.8333, 0.5307], ["C", 0.1667, 1.0, 0.5307], ["C", 0.3333, 0.3333, 0.5307], ["C", 0.5, 0.6667, 0.5307], ["C", 0.5, 0.1667, 0.5307], ["C", 0.6667, 0.5, 0.5307], ["C", 0.8333, 0.8333, 0.5307], ["C", 0.6667, 1.0, 0.5307], ["C", 0.8333, 0.3333, 0.5307], ["C", 0.0, 0.6667, 0.5307], ["C", 0.0, 0.1667, 0.5307], ["Si", 0.1667, 0.5, 0.4893], ["Si", 0.3333, 0.8333, 0.4893], ["Si", 0.1667, 1.0, 0.4893], ["Si", 0.3333, 0.3333, 0.4893], ["Si", 0.5, 0.6667, 0.4893], ["Si", 0.5, 0.1667, 0.4893], ["Si", 0.6667, 0.5, 0.4893], ["Si", 0.8333, 0.8333, 0.4893], ["Si", 0.6667, 1.0, 0.4893], ["Si", 0.8333, 0.3333, 0.4893], ["Si", 0.0, 0.6667, 0.4893], ["Si", 0.0, 0.1667, 0.4893], ["C", 0.1667, 0.6667, 0.4755], ["C", 0.3333, 0.0, 0.4755], ["C", 0.1667, 0.1667, 0.4755], ["C", 0.3333, 0.5, 0.4755], ["C", 0.5, 0.8333, 0.4755], ["C", 0.5, 0.3333, 0.4755], ["C", 0.6667, 0.6667, 0.4755], ["C", 0.8333, 0.0, 0.4755], ["C", 0.6667, 0.1667, 0.4755], ["C", 0.8333, 0.5, 0.4755], ["C", 0.0, 0.8333, 0.4755], ["C", 0.0, 0.3333, 0.4755], ["Si", 0.1667, 0.6667, 0.4342], ["Si", 0.3333, 0.0, 0.4342], ["Si", 0.1667, 0.1667, 0.4342], ["Si", 0.3333, 0.5, 0.4342], ["Si", 0.5, 0.8333, 0.4342], ["Si", 0.5, 0.3333, 0.4342], ["Si", 0.6667, 0.6667, 0.4342], ["Si", 0.8333, 0.0, 0.4342], ["Si", 0.6667, 0.1667, 0.4342], ["Si", 0.8333, 0.5, 0.4342], ["Si", 0.0, 0.8333, 0.4342], ["Si", 0.0, 0.3333, 0.4342], ["C", 1.0, 0.5, 0.4206], ["C", 0.1667, 0.8333, 0.4206], ["C", 0.0, 0.0, 0.4206], ["C", 0.1667, 0.3333, 0.4206], ["C", 0.3333, 0.6667, 0.4206], ["C", 0.3333, 0.1667, 0.4206], ["C", 0.5, 0.5, 0.4206], ["C", 0.6667, 0.8333, 0.4206], ["C", 0.5, 1.0, 0.4206], ["C", 0.6667, 0.3333, 0.4206], ["C", 0.8333, 0.6667, 0.4206], ["C", 0.8333, 0.1667, 0.4206], ["Si", 1.0, 0.5, 0.3792], ["Si", 0.1667, 0.8333, 0.3792], ["Si", 0.0, 0.0, 0.3792], ["Si", 0.1667, 0.3333, 0.3792], ["Si", 0.3333, 0.6667, 0.3792], ["Si", 0.3333, 0.1667, 0.3792], ["Si", 0.5, 0.5, 0.3792], ["Si", 0.6667, 0.8333, 0.3792], ["Si", 0.5, 1.0, 0.3792], ["Si", 0.6667, 0.3333, 0.3792], ["Si", 0.8333, 0.6667, 0.3792], ["Si", 0.8333, 0.1667, 0.3792], ["C", 0.1667, 0.6667, 0.3654], ["C", 0.3333, 0.0, 0.3654], ["C", 0.1667, 0.1667, 0.3654], ["C", 0.3333, 0.5, 0.3654], ["C", 0.5, 0.8333, 0.3654], ["C", 0.5, 0.3333, 0.3654], ["C", 0.6667, 0.6667, 0.3654], ["C", 0.8333, 0.0, 0.3654], ["C", 0.6667, 0.1667, 0.3654], ["C", 0.8333, 0.5, 0.3654], ["C", 0.0, 0.8333, 0.3654], ["C", 0.0, 0.3333, 0.3654], ["H", 0.1667, 0.6667, 0.342], ["H", 0.3333, 0.0, 0.342], ["H", 0.1667, 0.1667, 0.342], ["H", 0.3333, 0.5, 0.342], ["H", 0.5, 0.8333, 0.342], ["H", 0.5, 0.3333, 0.342], ["H", 0.6667, 0.6667, 0.342], ["H", 0.8333, 0.0, 0.342], ["H", 0.6667, 0.1667, 0.342], ["H", 0.8333, 0.5, 0.342], ["H", 0.0, 0.8333, 0.342], ["H", 0.0, 0.3333, 0.342], ["Si", 0.0032, 0.4996, 0.0], ["Si", 0.1689, 0.8353, 0.9991], ["Si", 0.0041, 0.0028, 0.9983], ["Si", 0.1688, 0.3357, 0.9996], ["Si", 0.3329, 0.6684, 0.9997], ["Si", 0.3368, 0.1668, 0.0013], ["Si", 0.5013, 0.5041, 0.0003], ["Si", 0.6667, 0.8352, 0.001], ["Si", 0.4978, 0.9964, 0.9996], ["Si", 0.6647, 0.3303, 0.0004], ["Si", 0.829, 0.6634, 0.9985], ["Si", 0.8343, 0.1706, 0.0001], ["C", 0.167, 0.6685, 0.0134], ["C", 0.3334, 0.9986, 0.0144], ["C", 0.169, 0.1685, 0.0134], ["C", 0.3347, 0.503, 0.0134], ["C", 0.4989, 0.8326, 0.014], ["C", 0.5017, 0.3364, 0.0138], ["C", 0.6681, 0.6684, 0.014], ["C", 0.8362, 0.0024, 0.0127], ["C", 0.6635, 0.1641, 0.0138], ["C", 0.8335, 0.4987, 0.0127], ["C", 0.9987, 0.8315, 0.0118], ["C", 0.0024, 0.3344, 0.0144], ["Si", 0.1668, 0.6671, 0.0549], ["Si", 0.3333, 0.9994, 0.0553], ["Si", 0.1667, 0.1669, 0.0548], ["Si", 0.3335, 0.5007, 0.0549], ["Si", 0.4995, 0.8331, 0.0552], ["Si", 0.5004, 0.334, 0.0552], ["Si", 0.6671, 0.6669, 0.0552], ["Si", 0.8343, 0.0007, 0.0546], ["Si", 0.6657, 0.166, 0.055], ["Si", 0.8334, 0.4999, 0.0547], ["Si", 0.9997, 0.8328, 0.0542], ["Si", 0.0005, 0.3336, 0.0552], ["C", 0.1667, 0.5, 0.0687], ["C", 0.3333, 0.8333, 0.0687], ["C", 0.1667, 1.0, 0.0687], ["C", 0.3333, 0.3333, 0.0687], ["C", 0.5, 0.6667, 0.0687], ["C", 0.5, 0.1667, 0.0687], ["C", 0.6667, 0.5, 0.0687], ["C", 0.8333, 0.8333, 0.0687], ["C", 0.6667, 1.0, 0.0687], ["C", 0.8333, 0.3333, 0.0687], ["C", 0.0, 0.6667, 0.0687], ["C", 0.0, 0.1667, 0.0687], ["Si", 0.1667, 0.5, 0.1102], ["Si", 0.3333, 0.8333, 0.1102], ["Si", 0.1667, 1.0, 0.1102], ["Si", 0.3333, 0.3333, 0.1102], ["Si", 0.5, 0.6667, 0.1102], ["Si", 0.5, 0.1667, 0.1102], ["Si", 0.6667, 0.5, 0.1102], ["Si", 0.8333, 0.8333, 0.1102], ["Si", 0.6667, 1.0, 0.1102], ["Si", 0.8333, 0.3333, 0.1102], ["Si", 0.0, 0.6667, 0.1102], ["Si", 0.0, 0.1667, 0.1102], ["C", 0.1667, 0.6667, 0.124], ["C", 0.3333, 0.0, 0.124], ["C", 0.1667, 0.1667, 0.124], ["C", 0.3333, 0.5, 0.124], ["C", 0.5, 0.8333, 0.124], ["C", 0.5, 0.3333, 0.124], ["C", 0.6667, 0.6667, 0.124], ["C", 0.8333, 0.0, 0.124], ["C", 0.6667, 0.1667, 0.124], ["C", 0.8333, 0.5, 0.124], ["C", 0.0, 0.8333, 0.124], ["C", 0.0, 0.3333, 0.124], ["Si", 0.1667, 0.6667, 0.1652], ["Si", 0.3333, 0.0, 0.1652], ["Si", 0.1667, 0.1667, 0.1652], ["Si", 0.3333, 0.5, 0.1652], ["Si", 0.5, 0.8333, 0.1652], ["Si", 0.5, 0.3333, 0.1652], ["Si", 0.6667, 0.6667, 0.1652], ["Si", 0.8333, 0.0, 0.1652], ["Si", 0.6667, 0.1667, 0.1652], ["Si", 0.8333, 0.5, 0.1652], ["Si", 0.0, 0.8333, 0.1652], ["Si", 0.0, 0.3333, 0.1652], ["C", 1.0, 0.5, 0.1789], ["C", 0.1667, 0.8333, 0.1789], ["C", 0.0, 0.0, 0.1789], ["C", 0.1667, 0.3333, 0.1789], ["C", 0.3333, 0.6667, 0.1789], ["C", 0.3333, 0.1667, 0.1789], ["C", 0.5, 0.5, 0.1789], ["C", 0.6667, 0.8333, 0.1789], ["C", 0.5, 1.0, 0.1789], ["C", 0.6667, 0.3333, 0.1789], ["C", 0.8333, 0.6667, 0.1789], ["C", 0.8333, 0.1667, 0.1789], ["Si", 1.0, 0.5, 0.2203], ["Si", 0.1667, 0.8333, 0.2203], ["Si", 0.0, 0.0, 0.2203], ["Si", 0.1667, 0.3333, 0.2203], ["Si", 0.3333, 0.6667, 0.2203], ["Si", 0.3333, 0.1667, 0.2203], ["Si", 0.5, 0.5, 0.2203], ["Si", 0.6667, 0.8333, 0.2203], ["Si", 0.5, 1.0, 0.2203], ["Si", 0.6667, 0.3333, 0.2203], ["Si", 0.8333, 0.6667, 0.2203], ["Si", 0.8333, 0.1667, 0.2203], ["C", 0.1667, 0.6667, 0.2341], ["C", 0.3333, 0.0, 0.2341], ["C", 0.1667, 0.1667, 0.2341], ["C", 0.3333, 0.5, 0.2341], ["C", 0.5, 0.8333, 0.2341], ["C", 0.5, 0.3333, 0.2341], ["C", 0.6667, 0.6667, 0.2341], ["C", 0.8333, 0.0, 0.2341], ["C", 0.6667, 0.1667, 0.2341], ["C", 0.8333, 0.5, 0.2341], ["C", 0.0, 0.8333, 0.2341], ["C", 0.0, 0.3333, 0.2341], ["H", 0.1667, 0.6667, 0.2575], ["H", 0.3333, 0.0, 0.2575], ["H", 0.1667, 0.1667, 0.2575], ["H", 0.3333, 0.5, 0.2575], ["H", 0.5, 0.8333, 0.2575], ["H", 0.5, 0.3333, 0.2575], ["H", 0.6667, 0.6667, 0.2575], ["H", 0.8333, 0.0, 0.2575], ["H", 0.6667, 0.1667, 0.2575], ["H", 0.8333, 0.5, 0.2575], ["H", 0.0, 0.8333, 0.2575], ["H", 0.0, 0.3333, 0.2575], ["O", 0.0752, 0.0896, 0.805], ["O", 0.9891, 0.3159, 0.9129], ["Ge", 0.4273, 0.8907, 0.714], ["Hf", 0.6422, 0.1446, 0.6647], ["O", 0.2448, 0.6989, 0.7977], ["Hf", 0.5743, 0.7555, 0.8025], ["O", 0.1787, 0.3537, 0.9643], ["O", 0.3088, 0.4888, 0.9034], ["O", 0.0718, 0.3826, 0.7933], ["O", 0.756, 0.815, 0.6978], ["O", 0.0192, 0.0186, 0.7462], ["Hf", 0.8093, 0.83, 0.7389], ["O", 0.1678, 0.5218, 0.6902], ["O", 0.8209, 0.1505, 0.6372], ["O", 0.5984, 0.0154, 0.6981], ["O", 0.832, 0.1917, 0.9655], ["O", 0.9895, 0.0006, 0.6341], ["O", 0.0488, 0.8493, 0.8451], ["O", 0.3518, 0.9895, 0.92], ["Hf", 0.0471, 0.7085, 0.8847], ["O", 0.1336, 0.8717, 0.7839], ["O", 0.5078, 0.5836, 0.8668], ["O", 0.0555, 0.8807, 0.9043], ["O", 0.0232, 0.2196, 0.8555], ["O", 0.6215, 0.2779, 0.7783], ["Ge", 0.8368, 0.501, 0.6579], ["O", 0.5579, 0.346, 0.8625], ["Hf", 0.0654, 0.0477, 0.8473], ["Hf", 0.0925, 0.7246, 0.8171], ["Hf", 0.857, 0.1484, 0.8833], ["O", 0.0269, 0.0089, 0.9631], ["O", 0.9726, 0.5418, 0.8496], ["O", 0.8188, 0.6506, 0.6373], ["Ge", 0.9809, 0.425, 0.7025], ["O", 0.6962, 0.3429, 0.635], ["O", 0.2245, 0.5061, 0.848], ["O", 0.3206, 0.2094, 0.9143], ["Hf", 0.2401, 0.5458, 0.7746], ["Hf", 0.0267, 0.3885, 0.8348], ["O", 0.7627, 0.0233, 0.9173], ["O", 0.4973, 0.203, 0.6795], ["O", 0.4848, 0.5453, 0.6965], ["Hf", 0.8427, 0.344, 0.9381], ["O", 0.2823, 0.8944, 0.6915], ["Ge", 0.6415, 0.857, 0.9293], ["Ge", 0.3387, 0.8328, 0.9388], ["O", 0.9855, 0.5994, 0.6849], ["O", 0.2565, 0.1981, 0.8581], ["Hf", 0.6527, 0.6772, 0.6642], ["O", 0.2955, 0.1686, 0.7578], ["Hf", 0.7559, 0.4127, 0.8744], ["Hf", 0.1786, 0.4831, 0.933], ["O", 0.4325, 0.0125, 0.7432], ["O", 0.3045, 0.6624, 0.6339], ["Hf", 0.4963, 0.2051, 0.9313], ["Hf", 0.9955, 0.1527, 0.6591], ["Ge", 0.1349, 0.0274, 0.7768], ["O", 0.7925, 0.6457, 0.7484], ["Hf", 0.3994, 0.3667, 0.8804], ["O", 0.6578, 0.8256, 0.9657], ["Ge", 0.345, 0.5845, 0.7088], ["O", 0.6606, 0.3231, 0.9638], ["O", 0.1861, 0.8484, 0.9626], ["O", 0.1973, 0.6824, 0.9152], ["O", 0.9024, 0.5152, 0.9092], ["O", 0.7231, 0.7282, 0.8195], ["O", 0.5024, 0.0145, 0.6351], ["O", 0.5701, 0.3497, 0.731], ["O", 0.8104, 0.2671, 0.8559], ["O", 0.6795, 0.8533, 0.765], ["O", 0.9237, 0.5645, 0.7945], ["Ge", 0.6525, 0.5797, 0.9396], ["O", 0.4706, 0.8099, 0.9146], ["O", 0.5081, 0.5173, 0.6363], ["O", 0.0092, 0.4952, 0.9641], ["O", 0.817, 0.6322, 0.873], ["O", 0.669, 0.8247, 0.6356], ["O", 0.8514, 0.9581, 0.8668], ["O", 0.8227, 0.3368, 0.6801], ["O", 0.1399, 0.3108, 0.6361], ["O", 0.4892, 0.9816, 0.9635], ["O", 0.6884, 0.5054, 0.6806], ["O", 0.3154, 0.161, 0.6337], ["O", 0.5219, 0.8043, 0.8416], ["O", 0.9373, 0.4397, 0.7383], ["Hf", 0.716, 0.7346, 0.8625], ["Hf", 0.7963, 0.4719, 0.7625], ["O", 0.0918, 0.0667, 0.6869], ["O", 0.9979, 0.5278, 0.6349], ["O", 0.3576, 0.7147, 0.7374], ["O", 0.3514, 0.1602, 0.966], ["O", 0.42, 0.5687, 0.7891], ["Hf", 0.3603, 0.6755, 0.8703], ["Ge", 0.4796, 0.1886, 0.7536], ["Ge", 0.5174, 0.3754, 0.696], ["O", 0.5058, 0.5143, 0.9644], ["O", 0.6796, 0.2373, 0.908], ["O", 0.3215, 0.673, 0.9631], ["O", 0.002, 0.249, 0.7011], ["O", 0.5891, 0.4302, 0.9161], ["Hf", 0.1517, 0.2129, 0.7224], ["O", 0.3237, 0.2615, 0.6965], ["O", 0.6796, 0.7226, 0.9152], ["O", 0.249, 0.4285, 0.7347], ["Hf", 0.1723, 0.0131, 0.9345], ["Hf", 0.1995, 0.7037, 0.664], ["Hf", 0.2739, 0.066, 0.6708], ["O", 0.1772, 0.8517, 0.6374], ["O", 0.4051, 0.747, 0.6856], ["O", 0.8085, 0.6468, 0.9622], ["O", 0.2256, 0.7564, 0.8589]]}, "structure_after_r2scan": {"lattice_angstrom": [[9.228, 5.328, 0.0], [-9.228, 5.328, 0.0], [0.0, 0.0, 45.714]], "sites_fractional": [["Si", 0.9993, 0.504, 0.5987], ["Si", 0.1673, 0.8368, 0.6006], ["Si", 0.997, 0.9984, 0.5984], ["Si", 0.1629, 0.3305, 0.5999], ["Si", 0.3282, 0.6647, 0.5991], ["Si", 0.3301, 0.1662, 0.5985], ["Si", 0.499, 0.5014, 0.601], ["Si", 0.6651, 0.8311, 0.6], ["Si", 0.4974, 0.9999, 0.5993], ["Si", 0.6691, 0.3346, 0.5989], ["Si", 0.8303, 0.6646, 0.5998], ["Si", 0.8291, 0.163, 0.5996], ["C", 0.1649, 0.6694, 0.5853], ["C", 0.3319, 0.0002, 0.5856], ["C", 0.1641, 0.1662, 0.5851], ["C", 0.3305, 0.4977, 0.5867], ["C", 0.4982, 0.8323, 0.5865], ["C", 0.5001, 0.334, 0.5869], ["C", 0.6658, 0.6659, 0.5858], ["C", 0.8304, 0.9989, 0.5855], ["C", 0.6654, 0.166, 0.5858], ["C", 0.8323, 0.5012, 0.5852], ["C", 0.9983, 0.8315, 0.5867], ["C", 0.9967, 0.3332, 0.5868], ["Si", 0.1663, 0.6676, 0.5443], ["Si", 0.3328, 0.9995, 0.5444], ["Si", 0.1662, 0.1668, 0.5442], ["Si", 0.3328, 0.4992, 0.5449], ["Si", 0.4998, 0.8331, 0.5448], ["Si", 0.5002, 0.3337, 0.5449], ["Si", 0.6666, 0.6664, 0.5446], ["Si", 0.8325, 0.9997, 0.5444], ["Si", 0.6666, 0.1664, 0.5444], ["Si", 0.8331, 0.5005, 0.5442], ["Si", 0.9997, 0.8325, 0.5448], ["Si", 0.9993, 0.3331, 0.5448], ["C", 0.1667, 0.5, 0.5307], ["C", 0.3333, 0.8333, 0.5307], ["C", 0.1667, 1.0, 0.5307], ["C", 0.3333, 0.3333, 0.5307], ["C", 0.5, 0.6667, 0.5307], ["C", 0.5, 0.1667, 0.5307], ["C", 0.6667, 0.5, 0.5307], ["C", 0.8333, 0.8333, 0.5307], ["C", 0.6667, 1.0, 0.5307], ["C", 0.8333, 0.3333, 0.5307], ["C", 0.0, 0.6667, 0.5307], ["C", 0.0, 0.1667, 0.5307], ["Si", 0.1667, 0.5, 0.4893], ["Si", 0.3333, 0.8333, 0.4893], ["Si", 0.1667, 1.0, 0.4893], ["Si", 0.3333, 0.3333, 0.4893], ["Si", 0.5, 0.6667, 0.4893], ["Si", 0.5, 0.1667, 0.4893], ["Si", 0.6667, 0.5, 0.4893], ["Si", 0.8333, 0.8333, 0.4893], ["Si", 0.6667, 1.0, 0.4893], ["Si", 0.8333, 0.3333, 0.4893], ["Si", 0.0, 0.6667, 0.4893], ["Si", 0.0, 0.1667, 0.4893], ["C", 0.1667, 0.6667, 0.4755], ["C", 0.3333, 0.0, 0.4755], ["C", 0.1667, 0.1667, 0.4755], ["C", 0.3333, 0.5, 0.4755], ["C", 0.5, 0.8333, 0.4755], ["C", 0.5, 0.3333, 0.4755], ["C", 0.6667, 0.6667, 0.4755], ["C", 0.8333, 0.0, 0.4755], ["C", 0.6667, 0.1667, 0.4755], ["C", 0.8333, 0.5, 0.4755], ["C", 0.0, 0.8333, 0.4755], ["C", 0.0, 0.3333, 0.4755], ["Si", 0.1667, 0.6667, 0.4342], ["Si", 0.3333, 0.0, 0.4342], ["Si", 0.1667, 0.1667, 0.4342], ["Si", 0.3333, 0.5, 0.4342], ["Si", 0.5, 0.8333, 0.4342], ["Si", 0.5, 0.3333, 0.4342], ["Si", 0.6667, 0.6667, 0.4342], ["Si", 0.8333, 0.0, 0.4342], ["Si", 0.6667, 0.1667, 0.4342], ["Si", 0.8333, 0.5, 0.4342], ["Si", 0.0, 0.8333, 0.4342], ["Si", 0.0, 0.3333, 0.4342], ["C", 1.0, 0.5, 0.4206], ["C", 0.1667, 0.8333, 0.4206], ["C", 0.0, 0.0, 0.4206], ["C", 0.1667, 0.3333, 0.4206], ["C", 0.3333, 0.6667, 0.4206], ["C", 0.3333, 0.1667, 0.4206], ["C", 0.5, 0.5, 0.4206], ["C", 0.6667, 0.8333, 0.4206], ["C", 0.5, 1.0, 0.4206], ["C", 0.6667, 0.3333, 0.4206], ["C", 0.8333, 0.6667, 0.4206], ["C", 0.8333, 0.1667, 0.4206], ["Si", 1.0, 0.5, 0.3792], ["Si", 0.1667, 0.8333, 0.3792], ["Si", 0.0, 0.0, 0.3792], ["Si", 0.1667, 0.3333, 0.3792], ["Si", 0.3333, 0.6667, 0.3792], ["Si", 0.3333, 0.1667, 0.3792], ["Si", 0.5, 0.5, 0.3792], ["Si", 0.6667, 0.8333, 0.3792], ["Si", 0.5, 1.0, 0.3792], ["Si", 0.6667, 0.3333, 0.3792], ["Si", 0.8333, 0.6667, 0.3792], ["Si", 0.8333, 0.1667, 0.3792], ["C", 0.1667, 0.6667, 0.3654], ["C", 0.3333, 0.0, 0.3654], ["C", 0.1667, 0.1667, 0.3654], ["C", 0.3333, 0.5, 0.3654], ["C", 0.5, 0.8333, 0.3654], ["C", 0.5, 0.3333, 0.3654], ["C", 0.6667, 0.6667, 0.3654], ["C", 0.8333, 0.0, 0.3654], ["C", 0.6667, 0.1667, 0.3654], ["C", 0.8333, 0.5, 0.3654], ["C", 0.0, 0.8333, 0.3654], ["C", 0.0, 0.3333, 0.3654], ["H", 0.1667, 0.6667, 0.342], ["H", 0.3333, 0.0, 0.342], ["H", 0.1667, 0.1667, 0.342], ["H", 0.3333, 0.5, 0.342], ["H", 0.5, 0.8333, 0.342], ["H", 0.5, 0.3333, 0.342], ["H", 0.6667, 0.6667, 0.342], ["H", 0.8333, 0.0, 0.342], ["H", 0.6667, 0.1667, 0.342], ["H", 0.8333, 0.5, 0.342], ["H", 0.0, 0.8333, 0.342], ["H", 0.0, 0.3333, 0.342], ["Si", 0.0039, 0.4988, 0.0], ["Si", 0.1697, 0.8344, 0.9992], ["Si", 0.005, 0.0017, 0.9982], ["Si", 0.1699, 0.3351, 0.9998], ["Si", 0.3339, 0.6675, 0.0001], ["Si", 0.3377, 0.166, 0.0012], ["Si", 0.502, 0.5035, 0.0004], ["Si", 0.6679, 0.8345, 0.0012], ["Si", 0.4996, 0.9961, 0.9999], ["Si", 0.6663, 0.3298, 0.0005], ["Si", 0.8301, 0.6627, 0.9988], ["Si", 0.8355, 0.1692, 0.0002], ["C", 0.1676, 0.6676, 0.0133], ["C", 0.3344, 0.9981, 0.0143], ["C", 0.1699, 0.1677, 0.0132], ["C", 0.3354, 0.5021, 0.0136], ["C", 0.5002, 0.8319, 0.014], ["C", 0.5027, 0.3358, 0.0136], ["C", 0.6689, 0.6678, 0.0141], ["C", 0.8373, 0.0016, 0.0127], ["C", 0.6652, 0.1638, 0.0138], ["C", 0.8347, 0.4984, 0.0127], ["C", 0.9997, 0.8309, 0.0118], ["C", 0.0032, 0.3337, 0.0143], ["Si", 0.1667, 0.6669, 0.0549], ["Si", 0.3334, 0.9992, 0.0552], ["Si", 0.1668, 0.1668, 0.0547], ["Si", 0.3337, 0.5006, 0.055], ["Si", 0.4996, 0.8329, 0.0552], ["Si", 0.5005, 0.3338, 0.0551], ["Si", 0.6672, 0.6668, 0.0551], ["Si", 0.8346, 0.0006, 0.0545], ["Si", 0.6659, 0.1658, 0.055], ["Si", 0.8336, 0.4997, 0.0546], ["Si", 0.9997, 0.8326, 0.0542], ["Si", 0.0006, 0.3334, 0.0551], ["C", 0.1667, 0.5, 0.0687], ["C", 0.3333, 0.8333, 0.0687], ["C", 0.1667, 1.0, 0.0687], ["C", 0.3333, 0.3333, 0.0687], ["C", 0.5, 0.6667, 0.0687], ["C", 0.5, 0.1667, 0.0687], ["C", 0.6667, 0.5, 0.0687], ["C", 0.8333, 0.8333, 0.0687], ["C", 0.6667, 1.0, 0.0687], ["C", 0.8333, 0.3333, 0.0687], ["C", 0.0, 0.6667, 0.0687], ["C", 0.0, 0.1667, 0.0687], ["Si", 0.1667, 0.5, 0.1102], ["Si", 0.3333, 0.8333, 0.1102], ["Si", 0.1667, 1.0, 0.1102], ["Si", 0.3333, 0.3333, 0.1102], ["Si", 0.5, 0.6667, 0.1102], ["Si", 0.5, 0.1667, 0.1102], ["Si", 0.6667, 0.5, 0.1102], ["Si", 0.8333, 0.8333, 0.1102], ["Si", 0.6667, 1.0, 0.1102], ["Si", 0.8333, 0.3333, 0.1102], ["Si", 0.0, 0.6667, 0.1102], ["Si", 0.0, 0.1667, 0.1102], ["C", 0.1667, 0.6667, 0.124], ["C", 0.3333, 0.0, 0.124], ["C", 0.1667, 0.1667, 0.124], ["C", 0.3333, 0.5, 0.124], ["C", 0.5, 0.8333, 0.124], ["C", 0.5, 0.3333, 0.124], ["C", 0.6667, 0.6667, 0.124], ["C", 0.8333, 0.0, 0.124], ["C", 0.6667, 0.1667, 0.124], ["C", 0.8333, 0.5, 0.124], ["C", 0.0, 0.8333, 0.124], ["C", 0.0, 0.3333, 0.124], ["Si", 0.1667, 0.6667, 0.1652], ["Si", 0.3333, 0.0, 0.1652], ["Si", 0.1667, 0.1667, 0.1652], ["Si", 0.3333, 0.5, 0.1652], ["Si", 0.5, 0.8333, 0.1652], ["Si", 0.5, 0.3333, 0.1652], ["Si", 0.6667, 0.6667, 0.1652], ["Si", 0.8333, 0.0, 0.1652], ["Si", 0.6667, 0.1667, 0.1652], ["Si", 0.8333, 0.5, 0.1652], ["Si", 0.0, 0.8333, 0.1652], ["Si", 0.0, 0.3333, 0.1652], ["C", 1.0, 0.5, 0.1789], ["C", 0.1667, 0.8333, 0.1789], ["C", 0.0, 0.0, 0.1789], ["C", 0.1667, 0.3333, 0.1789], ["C", 0.3333, 0.6667, 0.1789], ["C", 0.3333, 0.1667, 0.1789], ["C", 0.5, 0.5, 0.1789], ["C", 0.6667, 0.8333, 0.1789], ["C", 0.5, 1.0, 0.1789], ["C", 0.6667, 0.3333, 0.1789], ["C", 0.8333, 0.6667, 0.1789], ["C", 0.8333, 0.1667, 0.1789], ["Si", 1.0, 0.5, 0.2203], ["Si", 0.1667, 0.8333, 0.2203], ["Si", 0.0, 0.0, 0.2203], ["Si", 0.1667, 0.3333, 0.2203], ["Si", 0.3333, 0.6667, 0.2203], ["Si", 0.3333, 0.1667, 0.2203], ["Si", 0.5, 0.5, 0.2203], ["Si", 0.6667, 0.8333, 0.2203], ["Si", 0.5, 1.0, 0.2203], ["Si", 0.6667, 0.3333, 0.2203], ["Si", 0.8333, 0.6667, 0.2203], ["Si", 0.8333, 0.1667, 0.2203], ["C", 0.1667, 0.6667, 0.2341], ["C", 0.3333, 0.0, 0.2341], ["C", 0.1667, 0.1667, 0.2341], ["C", 0.3333, 0.5, 0.2341], ["C", 0.5, 0.8333, 0.2341], ["C", 0.5, 0.3333, 0.2341], ["C", 0.6667, 0.6667, 0.2341], ["C", 0.8333, 0.0, 0.2341], ["C", 0.6667, 0.1667, 0.2341], ["C", 0.8333, 0.5, 0.2341], ["C", 0.0, 0.8333, 0.2341], ["C", 0.0, 0.3333, 0.2341], ["H", 0.1667, 0.6667, 0.2575], ["H", 0.3333, 0.0, 0.2575], ["H", 0.1667, 0.1667, 0.2575], ["H", 0.3333, 0.5, 0.2575], ["H", 0.5, 0.8333, 0.2575], ["H", 0.5, 0.3333, 0.2575], ["H", 0.6667, 0.6667, 0.2575], ["H", 0.8333, 0.0, 0.2575], ["H", 0.6667, 0.1667, 0.2575], ["H", 0.8333, 0.5, 0.2575], ["H", 0.0, 0.8333, 0.2575], ["H", 0.0, 0.3333, 0.2575], ["O", 0.0849, 0.0814, 0.806], ["O", 0.9949, 0.3122, 0.9132], ["Ge", 0.4321, 0.8873, 0.7139], ["Hf", 0.6445, 0.142, 0.6644], ["O", 0.2558, 0.6973, 0.7973], ["Hf", 0.584, 0.7567, 0.8036], ["O", 0.181, 0.3533, 0.9644], ["O", 0.3141, 0.4897, 0.9036], ["O", 0.0871, 0.3801, 0.7937], ["O", 0.7582, 0.8084, 0.698], ["O", 0.0215, 0.0146, 0.7467], ["Hf", 0.8132, 0.8256, 0.7391], ["O", 0.17, 0.5216, 0.6911], ["O", 0.8224, 0.1488, 0.6369], ["O", 0.6022, 0.0124, 0.6976], ["O", 0.8345, 0.1874, 0.9653], ["O", 0.9915, 0.0, 0.634], ["O", 0.0593, 0.8437, 0.8441], ["O", 0.3562, 0.9884, 0.9202], ["Hf", 0.0562, 0.7072, 0.8845], ["O", 0.1311, 0.8591, 0.7823], ["O", 0.5163, 0.5837, 0.8674], ["O", 0.0683, 0.886, 0.9025], ["O", 0.0355, 0.2159, 0.8555], ["O", 0.6241, 0.2719, 0.7784], ["Ge", 0.8382, 0.4981, 0.6578], ["O", 0.5685, 0.3509, 0.8624], ["Hf", 0.0781, 0.0422, 0.8485], ["Hf", 0.0993, 0.7177, 0.8166], ["Hf", 0.8694, 0.1468, 0.8833], ["O", 0.0282, 0.0063, 0.9628], ["O", 0.9839, 0.5391, 0.8491], ["O", 0.8198, 0.6477, 0.6371], ["Ge", 0.982, 0.4208, 0.7025], ["O", 0.6977, 0.3406, 0.6349], ["O", 0.2367, 0.5057, 0.8481], ["O", 0.3257, 0.2077, 0.914], ["Hf", 0.2553, 0.5438, 0.7753], ["Hf", 0.04, 0.3852, 0.8352], ["O", 0.7592, 0.0219, 0.9162], ["O", 0.4992, 0.1999, 0.6793], ["O", 0.4876, 0.5409, 0.6965], ["Hf", 0.8454, 0.3394, 0.9383], ["O", 0.2869, 0.8923, 0.6915], ["Ge", 0.6448, 0.8565, 0.9296], ["Ge", 0.3418, 0.8321, 0.9395], ["O", 0.9869, 0.5966, 0.6847], ["O", 0.2691, 0.1964, 0.8579], ["Hf", 0.6543, 0.674, 0.6639], ["O", 0.2985, 0.1603, 0.7578], ["Hf", 0.7653, 0.4102, 0.8739], ["Hf", 0.1831, 0.4829, 0.9335], ["O", 0.4383, 0.0083, 0.743], ["O", 0.305, 0.6591, 0.634], ["Hf", 0.5001, 0.203, 0.9318], ["Hf", 0.9964, 0.1507, 0.6589], ["Ge", 0.1384, 0.019, 0.7768], ["O", 0.7943, 0.6409, 0.7486], ["Hf", 0.4079, 0.3666, 0.8807], ["O", 0.6628, 0.8266, 0.9658], ["Ge", 0.3484, 0.5808, 0.7089], ["O", 0.6642, 0.3213, 0.9639], ["O", 0.1879, 0.8471, 0.9626], ["O", 0.2017, 0.6828, 0.9157], ["O", 0.9115, 0.5109, 0.9083], ["O", 0.7315, 0.7272, 0.8202], ["O", 0.503, 0.0133, 0.635], ["O", 0.5719, 0.3444, 0.731], ["O", 0.8221, 0.2643, 0.8562], ["O", 0.6861, 0.8505, 0.7654], ["O", 0.9281, 0.5567, 0.7942], ["Ge", 0.6539, 0.5787, 0.9402], ["O", 0.4732, 0.8068, 0.9151], ["O", 0.5083, 0.5147, 0.6363], ["O", 0.0093, 0.4929, 0.9639], ["O", 0.8274, 0.6312, 0.873], ["O", 0.6712, 0.8229, 0.6356], ["O", 0.8649, 0.9553, 0.8677], ["O", 0.8253, 0.3335, 0.6796], ["O", 0.1396, 0.3085, 0.636], ["O", 0.4924, 0.981, 0.9637], ["O", 0.6899, 0.5014, 0.6802], ["O", 0.3148, 0.1589, 0.6339], ["O", 0.5358, 0.8065, 0.8431], ["O", 0.9335, 0.4317, 0.738], ["Hf", 0.7253, 0.7331, 0.8634], ["Hf", 0.7975, 0.467, 0.7627], ["O", 0.0937, 0.066, 0.687], ["O", 0.9985, 0.5251, 0.6347], ["O", 0.3661, 0.7121, 0.7375], ["O", 0.3524, 0.1585, 0.9658], ["O", 0.4341, 0.5675, 0.7904], ["Hf", 0.3699, 0.6753, 0.8712], ["Ge", 0.4829, 0.1834, 0.7537], ["Ge", 0.5197, 0.372, 0.6962], ["O", 0.5062, 0.5155, 0.9644], ["O", 0.6832, 0.2395, 0.908], ["O", 0.3236, 0.6722, 0.9634], ["O", 0.0052, 0.2478, 0.7012], ["O", 0.5913, 0.4295, 0.9168], ["Hf", 0.1527, 0.2078, 0.7227], ["O", 0.3256, 0.257, 0.6971], ["O", 0.6848, 0.7229, 0.9156], ["O", 0.2552, 0.425, 0.7348], ["Hf", 0.1755, 0.0118, 0.9348], ["Hf", 0.2011, 0.701, 0.664], ["Hf", 0.2759, 0.0637, 0.6709], ["O", 0.178, 0.8477, 0.6373], ["O", 0.4072, 0.7423, 0.6856], ["O", 0.8099, 0.6445, 0.9625], ["O", 0.2347, 0.753, 0.8589]]}, "definitions": "The barrier for holes is the channel's valence edge less the insulator's, and that for electrons is the insulator's conduction edge less the channel's. By our own rule, the glass's valence edge passes over one filled level for every 20 anions, which in oxides usually puts it 0.2 to 0.7 eV under the highest, and with nitrogen can put it further. Its conduction edge passes over up to as many empty levels that are spread over fewer than ten atoms.", "run_times": ["r²SCAN and HSE06 on the channel's crystal (8 atoms): 8 s on 16 vCPUs (Intel Xeon).", "melt, quench and vibrations of the glass with PET-MAD, 6 runs (102 atoms): 838 to 933 s each on 4 vCPUs (Intel Xeon).", "r²SCAN relaxation of the glass in the DFT code, 6 runs (102 atoms): 213 to 309 s each on 16 vCPUs (AMD EPYC).", "levels of the glass in the DFT code, once with HSE06 and twice with dielectric-dependent PBE0, 6 runs (102 atoms): 456 to 827 s each on 16 vCPUs (AMD EPYC, Intel Xeon).", "melt and quench of the insulator on the channel with PET-MAD, 10 runs (279 atoms): 1,202 to 2,588 s each on 16 vCPUs (AMD EPYC, Intel Xeon).", "r²SCAN relaxation of the stack in the DFT code, 10 runs (375 atoms): 225 to 1,147 s each on 16 vCPUs (Intel Xeon)."]}